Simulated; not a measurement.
{"formula": "La2CrO2Se2", "space_group": "P-1", "property": "lattice thermal conductivity", "of": {"temperature_K": 300}, "method": {"name": "the phonons' Boltzmann equation with three-phonon, four-phonon and isotope scattering but none by spins, and wave-like tunnelling between branches, on forces from r²SCAN", "program": "The DFT code, phono3py 4.13 and FourPhonon 1.3, with our own scripts for the force constants", "known_error": "In our test of r²SCAN near 300 K on 44 crystals that are bonded in three dimensions, it lay typically 13% above single crystals' measured values and 50% above polycrystals', and one in ten was off by a factor of 2. None of those was a metal or a magnet, or held hydrogen."}, "notes": ["The crystal is taken as perfectly ordered, and any mixing of its elements on one kind of site, as in a solid solution, would usually lower the conductivity, and greatly if their masses differ widely.", "The conductivity is a mean over directions, for the perfect lattice as it is at 0 K, whether or not that survives to this temperature.", "The force constants were fitted to the forces in 100 randomly displaced supercells, with Born charges found by perturbation theory with PBEsol+U, on the crystal as relaxed in that, with a U of 2.8 eV on Cr.", "The forces are those of the antiferromagnetic state that was calculated, at 0 K. Heat that the spins carry is left out, and so is their scattering of phonons. That scattering would lower the lattice's part, above all where the spins are disordered. In our test at 300 K, MnF₂, MnO and MnTe, and NiO and Fe₂O₃ with a U, came out at 0.7 to 1.4 times their measured conductivities, but Cr₂O₃ at 3.4 times.", "The strongest bonds set the cubic forces' share, which says little of a loosely held atom.", "The carriers' medians are weighted by the heat that each mode carries, and that of the free path needn't be the product of the other two. These medians follow whichever modes still carry the heat, so more scattering can raise them.", "Branches are counted from the lowest at each wavevector.", "The phonons' mesh has 1,683 wavevectors, and a listed mode's share of the heat is that of all its equivalent wavevectors together. The modes nearest Γ also stand for the longer waves that the mesh misses, so their shares, and those of the lowest frequencies, depend on the mesh. The four-phonon rates are sampled at random, so the lifetime and share of a mode that is scattered mostly that way can be far off.", "Tunnelling between branches is in the conductivity, and is left out of the shares of the heat and of the medians.", "The heat capacity and the diffusivity too are the vibrations' alone.", "Wavevectors q are in the reciprocal axes of the conventional cell.", "The remaining notes are on the crystal's structure and ground state.", "r²SCAN can choose the wrong magnetic order, or give one to a crystal that really has none.", "r²SCAN puts the magnetic metals Cr, Fe and Co too low in energy beside many of their compounds, so this crystal's energy above the hull may be too high."], "caution": "The crystal's structure or ground state is in some doubt; see the notes after the results.", "structure": {"cell": {"a": 3.992, "b": 6.1, "c": 6.68, "alpha": 68.43, "beta": 74.63, "gamma": 71.09}, "sites": [["La", "2i", 0.2061, 0.3548, 0.2552], ["Cr", "1a", 0, 0, 0], ["O", "2i", 0.1905, 0.691, 0.9206], ["Se", "2i", 0.4042, 0.7988, 0.3146]], "relaxed_in": "r²SCAN", "starting_structure": "a calculated one from the Open Quantum Materials Database"}, "values": {"conductivity_W_per_m_K": 3.4, "conductivity_by_axis_W_per_m_K": {"a": 3.6, "b": 4.2, "c": 2.7}, "principal_conductivities_W_per_m_K": [2.3, 3.6, 4.2], "isotopically_pure_conductivity_W_per_m_K": 3.4, "conductivity_in_100_nm_grains_W_per_m_K": 2.5, "conductivity_by_axis_within_one_100_nm_grain_W_per_m_K": {"a": 3.0, "b": 3.1, "c": 1.9}, "frequency_below_which_heat_is_carried_in_100_nm_grains_cm-1": {"50%": 72, "90%": 355}, "percent_of_heat_by_the_lowest_three_branches_in_100_nm_grains": 59, "lattice_thermal_diffusivity_mm2_per_s": 1.8, "isochoric_heat_capacity_MJ_per_m3_K": 1.85, "heat_carriers": {"median_free_path_nm": 14, "median_speed_km_per_s": 2.2, "median_lifetime_ps": 6.5, "percent_of_heat_capacity_that_carries_half_the_heat": 2.1}, "frequency_below_which_heat_is_carried_cm-1": {"50%": 56, "90%": 181}, "percent_of_heat_by_frequency_cm-1": {"0 to 50": 44, "50 to 100": 30, "100 to 150": 13, "150 to 200": 4, "200 to 250": 0, "250 to 300": 0, "300 to 350": 2, "350 to 400": 3, "over 400": 5}, "percent_of_heat_by_branch": {"1": 18, "2": 31, "3": 20, "4": 2, "5": 2, "6": 3, "7 to 21": 24}, "modes_that_carry_the_most_heat": [{"branch": 2, "at": "q = (0, 0, 1/9)", "equivalent_wavevectors": 2, "frequency_cm-1": 17, "speed_km_per_s": 2.8, "lifetime_ps": 170, "percent_of_heat": 2.8}, {"branch": 3, "at": "q = (0, 1/11, 0)", "equivalent_wavevectors": 2, "frequency_cm-1": 29, "speed_km_per_s": 5.1, "lifetime_ps": 39, "percent_of_heat": 1.9}, {"branch": 2, "at": "q = (1/17, 0, 0)", "equivalent_wavevectors": 2, "frequency_cm-1": 13, "speed_km_per_s": 2.9, "lifetime_ps": 120, "percent_of_heat": 1.9}, {"branch": 3, "at": "q = (0, 1/11, 1/9)", "equivalent_wavevectors": 2, "frequency_cm-1": 33, "speed_km_per_s": 4.9, "lifetime_ps": 35, "percent_of_heat": 1.7}, {"branch": 2, "at": "q = (0, 1/11, 0)", "equivalent_wavevectors": 2, "frequency_cm-1": 16, "speed_km_per_s": 2.9, "lifetime_ps": 73, "percent_of_heat": 1.2}, {"branch": 2, "at": "q = (1/17, 0, 1/9)", "equivalent_wavevectors": 2, "frequency_cm-1": 21, "speed_km_per_s": 2.8, "lifetime_ps": 69, "percent_of_heat": 1.0}, {"branch": 3, "at": "q = (1/17, 0, 0)", "equivalent_wavevectors": 2, "frequency_cm-1": 23, "speed_km_per_s": 4.4, "lifetime_ps": 27, "percent_of_heat": 1.0}, {"branch": 1, "at": "q = (0, 1/11, 0)", "equivalent_wavevectors": 2, "frequency_cm-1": 12, "speed_km_per_s": 2.1, "lifetime_ps": 110, "percent_of_heat": 1.0}], "heat_capacity_weighted_anharmonic_linewidth_percent_of_frequency": 2.0, "cubic_forces_at_classical_thermal_displacements_percent_of_harmonic": 17, "four_phonon_percent_of_heat_carrying_phonons_scattering": 16, "tunnelling_percent_of_conductivity": 4}, "ground_state": {"method": "r²SCAN", "program": "dft", "energy_above_hull_meV_per_atom": 7, "magnetic_order": "antiferromagnetic"}, "notes_on_the_results": {"notes": ["The direction of the lowest principal value lies 11° from the normal to a and b.", "The conductivity would be 26% higher without four-phonon scattering, and 1% lower in the relaxation-time approximation.", "Our own correction for the longest sound waves, which phono3py's mesh samples poorly, gives 9% of the conductivity.", "The grains' walls are taken to scatter every phonon. The conductivity in grains includes 0.15 W/(m K) of tunnelling, which was calculated again with the walls' scattering added to the modes' widths. The values by axis within one grain include tunnelling.", "Tunnelling isn't calculated again for the mean values without four-phonon scattering and with one isotope of each element, but is held at 0.14 W/(m K).", "By the fitted force constants, the lowest optical mode at Γ is 70 cm⁻¹, moving the atoms mostly along a, with 94% of its kinetic energy on Se; and the lowest mode of the waves that double the cell, at q = (0, 0, 1/2), is 39 cm⁻¹, moving the atoms mostly along a, with 64% of its kinetic energy on La, 17% on Se and 12% on Cr. Under 40 cm⁻¹ the fit can be off by tens of cm⁻¹, and can hide a weak instability. A mode can be low because its atoms are heavy, so these shares needn't show which atom is held most loosely.", "A separate calculation of its harmonic spectrum, by frozen waves, found no imaginary mode at its own wavevectors.", "The remaining notes are on the crystal's structure and ground state.", "The crystal's relaxation began in space group C2/m with 7 atoms in the primitive cell, and didn't keep that symmetry.", "The pattern of the opposed spins is in doubt, since the order that was lowest in rougher runs seems to lack a change of structure by which the ground state gained.", "Without a U, the gap in r²SCAN of a compound with moments on an open d shell can be several times too narrow."]}, "run_times": {"this_property": ["Drawing of randomly displaced supercells: 2 s on 4 vCPUs (AMD EPYC).", "r²SCAN single point, 104 runs (spin-polarised): from 10 s (42 atoms, 6 k-points) to 2.7 min (70 atoms, 9 k-points) on 16 vCPUs, summing to 84 min.", "PBEsol+U single point, 4 runs (14 atoms, spin-polarised): from 15 s (3×3×3 k-mesh, light settings) to 27 s (36 k-points) on 4 vCPUs (Intel Xeon), summing to 77 s.", "PBEsol+U single point (14 atoms, 175 k-points, spin-polarised): 12 s on 16 vCPUs (AMD EPYC).", "PBEsol+U search for the lowest filling of the orbitals, 2 runs (14 atoms, 12 k-points, spin-polarised, light settings): 9 to 63 s each on 4 vCPUs (Intel Xeon).", "PBEsol+U relaxation (14 atoms, 36 k-points, spin-polarised, 6 steps): 23 s on 16 vCPUs (Intel Xeon).", "PBEsol+U single point with band energies, 3 runs (14 atoms, 175 k-points, spin-polarised): from 12 s (bands at 30 k-points) to 52 s (bands at 156 k-points) on 16 vCPUs, summing to 1.9 min.", "PBEsol+U DFPT permittivity and Born charges with their ground state (14 atoms, 100 k-points, further k-points of its own for the field's response, spin-polarised): 2.7 min on 16 vCPUs (Intel Xeon).", "phono3py and FourPhonon, phonon Boltzmann transport with three-phonon scattering and randomly sampled four-phonon processes, after a fit of force constants to given forces (7 atoms, 1,683 three-phonon q-points): 7.8 min on 16 vCPUs (AMD EPYC).", "Together these used 26 vCPU-hours."]}}